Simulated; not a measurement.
{"formula": "LiTi3Se6", "space_group": "P-3m1", "property": "electric field gradients and quadrupole couplings", "method": {"name": "r²SCAN+rVV10", "program": "dft", "known_error": "In our tests on 74 crystals, none a known magnet or with a U, 83 quadrupole couplings lay typically 10% from the measured ones, but small ones can be far off, and in four salts with nearly degenerate d orbitals Fe's Mössbauer splittings were mostly 1.6 to 3 times too large."}, "notes": ["The gradients are for atoms at rest. Vzz is the tensor's principal value of largest size. A coupling is the size of eQVzz/h, for the isotope's tabulated quadrupole moment Q (Stone, IAEA, INDC(NDS)-0833, 2021). A site's number counts its element's sites in the structure's order.", "The gradients are those of the magnetic state, whose order, uneven filling of the orbitals or slight distortion can give a site a gradient or an asymmetry that the structure's symmetry forbids. Where it makes a site's atoms differ, the largest is given. An NQR line leaves out the hyperfine field of that order, which would split it.", "The remaining notes are on the crystal's structure and ground state.", "Without a U, r²SCAN+rVV10 can turn an insulating sulfide or selenide with moments into a metal, as r²SCAN did GaV₄S₈ in our tests, though most such metals had no gap in HSE06 either."], "caution": "Some of these results are doubtful; see the notes after them.", "structure": {"cell": {"a": 3.578, "c": 18.547}, "sites": [["Li", "1a", 0, 0, 0], ["Ti", "1b", 0, 0, 0.5], ["Ti", "2c", 0, 0, 0.1768], ["Se", "2d", "1/3", "2/3", 0.0911], ["Se", "2d", "1/3", "2/3", 0.4187], ["Se", "2d", "1/3", "2/3", 0.7439]], "relaxed_in": "r²SCAN+rVV10", "starting_structure": "a calculated one from the Materials Project"}, "values": {"sites": {"Li": {"Vzz_1e21_V_per_m2": -0.03}, "Ti1": {"Vzz_1e21_V_per_m2": -2.04, "asymmetry": 0.0, "Vzz_axis": "along c", "isotope": "49Ti", "quadrupole_coupling_size_MHz": 12.2, "highest_NQR_line_MHz": 2.62}, "Ti2": {"Vzz_1e21_V_per_m2": -2.19, "asymmetry": 0.0, "Vzz_axis": "along c", "isotope": "49Ti", "quadrupole_coupling_size_MHz": 13.1, "highest_NQR_line_MHz": 2.8}, "Se1": {"Vzz_1e21_V_per_m2": -1.56, "asymmetry": 0.0}, "Se2": {"Vzz_1e21_V_per_m2": -2.95, "asymmetry": 0.0}, "Se3": {"Vzz_1e21_V_per_m2": -0.76, "asymmetry": 0.0}}}, "ground_state": {"method": "r²SCAN+rVV10", "program": "dft", "energy_above_hull_meV_per_atom": 14, "magnetic_order": "ferromagnetic", "kind_of_order_is_decided_in_this_method": false}, "notes_on_the_results": {"notes": ["At Li, Se1, Se2 and Se3, a coarser mesh of k-points may change the gradient by up to a quarter, or by 0.04 × 10²¹ V/m² where it is small.", "At Li the asymmetry comes out as 0.00, and 7Li's coupling and highest NQR line as 0.032 and 0.016 MHz. Only Vzz is given as a value, and it shows only that the gradient is near zero, since in a metal so small a one may be mostly the k-mesh's noise.", "The remaining notes are on the crystal's structure and ground state.", "The crystal's relaxation moved far from the starting structure.", "The crystal lies 14 meV per atom above another structure of this formula, one built by analogy with a form of MnTi₃Se₆, in space group R-3.", "The magnetic order is undecided, since the lowest states are too close to rank with confidence. DFT often gives a metal weak moments that the real one lacks, so this one's may not be real."]}, "run_times": {"this_property": ["r²SCAN+rVV10 single point with electric field gradients, 2 runs (10 atoms, spin-polarised): 40 s (972 k-points) and 2.0 min (2,304 k-points) on 16 vCPUs (AMD EPYC)."]}}